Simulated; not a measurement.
{"material": "amorphous LaAlO₃", "defect": "interstitial Cu", "method": "These results are calculated by density functional theory, in the hybrid HSE06 unless a key names another functional. The film is modelled by 6 periodic cells, with no surface, which were chosen from 8 for a low energy and a wide gap. First the learned potential PET-MAD-S 1.6 quenched them from the melt at about 60 K/ps, with springs to keep hot anions from pairing. r²SCAN then aged each by keeping whichever of over 100 local disturbances lowered it, and r²SCAN+rVV10 relaxed it to zero stress. Plain r²SCAN then relaxed its atoms once more. Each site is a random hollow of a cell. The film only relaxes about the defect, and isn't melted or annealed with it, so an impurity that was there during growth may be bonded otherwise. The search can move the defect by a bond or more, and to another place at each charge. Our plane-wave PAW DFT code relaxed each charge at fixed volume and spin, first in r²SCAN (500 eV) from distorted starts and from the neighbouring charges' structures, and then in HSE06 (450 eV) from the best of those, and at some sites also from the bond that two holes make in the cell with nothing added, at the k-point (¼, ¼, ¼), with Γ too for the band edges. Spin–orbit coupling and zero-point motion are left out. Charged cells have Kumagai and Oba's correction, and vertical levels that of Gake et al., both in our own code, with the film's dielectric constants from perturbation theory in r²SCAN, at Γ in one to three of its cells. A carrier that is trapped away from the defect gets a point charge of its own, even in a neutral cell. Where such a neutral has one pair and no spin, the defect's point charge is shifted by the dipole of the ions' moves. With a distant carrier the correction is rough, and can be off by more than the error stated below.", "known_error": "In our tests, mostly on vacancies, H and main-group guests in oxides and nitrides, a site's thermodynamic level in HSE06 moved by 0.05 eV in VASP at the same structures (root mean square), by 0.2 in a cell four times as large, and by 0.2 with 60% more starts, which moved a mean of six sites by 0.1. Most hardly moved, and a few by 1 eV or more. Those starts moved HSE06's vertical levels by 0.4 eV, and formation energies in both HSE06 and r²SCAN by 0.2, apart from two sites in Si₃N₄. Where we compared them, HSE06's gaps of such cells lay from about 1.5 eV under measured ones (SiO₂ and AlN) to about 1 over (Nb₂O₅), so whether a level near an edge is in a real film's gap isn't settled.", "check_against_measurements": "In HSE06, eleven vertical levels in amorphous oxides were 0.9 eV from measured absorption, photoemission and detrapping energies (root mean square), which misses our bar of 0.6, though an absorption also has the attraction that these leave out. The error in a change was 1.2 eV, against 2.1 for predicting none. HSE06's thermodynamic levels in two silicate glasses failed against redox potentials in melts: under 80% of pairs were in order, and changes were worse than predicting none. A melt compensates each charge and these cells don't, and the errors follow the defect's charge, by about 1 eV for each unit.", "definitions": "A level is the Fermi level at which two relaxed charges are equal in energy, whatever barrier lies between them. A vertical level keeps the atoms of its first charge, and has no attraction between electron and hole. Each method's edges are its own highest filled and lowest empty levels of the same cell with nothing added. They can be tail states, and they and the film's own traps can lie on the miscoordinated atoms that a fast quench leaves. U is the level at which a charge gains an electron less that at which it loses one. It is given only at sites where every carrier is on or beside the defect, and the spin on the Cu changes in both steps with no bond between anions made or broken, so its mean needn't be the difference of the mean levels. A carrier counts as spread if under about half of it lies in a sphere of 15 atoms' volume. So small a cell can't hold a shallow, hydrogen-like state. A state with no unpaired electron is spin-restricted. Some vertical levels' final states were also tried with two unpaired electrons, of parallel or opposed spins, and the lowest that is on or beside the defect counts. Each method has its own state of each charge, which is the lowest that it found before any correction, except that one with a spread carrier has to be 0.7 eV lower to count, and one with a carrier trapped elsewhere 0.5 eV. Charges that weren't tried can be lower, as the film itself can trap further carriers. A bond is any contact within 0.45 Å of the covalent radii's sum that no third atom bridges at over 80°. But two cations, or two anions, that have two N or O neighbours in common count as bonded only if they share a filled orbital near the gap. Formation energies have the Fermi level at the method's own valence edge, and exchange atoms with fcc Cu. They leave out what the glass itself gained, where undoing the defect shows a gain. If the Cu held all the change, its formal valence would be the charge. An atom's spin or share is that in its Voronoi cell. Where a state lists contacts between the film's cations, two that have an N or O neighbour in common appear only if they share a filled orbital near the gap. A real bond can be missing from that list.", "charges_tried": ["+3", "+2", "+1", "0", "−1"], "site": "6 of 6", "place_angstrom": [4.55, 0.11, 4.65], "the_host_cells_atoms_by_number_of_bonds_in_r2scan": {"Al": {"4": 16, "5": 5}, "La": {"6": 9, "7": 7, "8": 5}, "O": {"3": 21, "4": 41, "5": 1}}, "structure_before_relaxing_made_from_the_r2scan_host": {"lattice_angstrom": [[11.279, -0.109, -0.594], [-0.114, 11.239, 0.121], [-0.589, 0.108, 11.997]], "positions_angstrom": {"Al1": [9.94, 8.57, 10.46], "Al2": [1.31, 3.86, 5.98], "Al3": [10.45, 3.43, 3.3], "Al4": [5.85, 9.24, 1.19], "Al5": [0.14, 8.69, 5.21], "Al6": [9.59, 3.07, 6.33], "Al7": [3.1, 6.09, 8.29], "Al8": [7.46, 5.96, 12.18], "Al9": [9.51, 1.26, 1.74], "Al10": [6.97, 2.63, 9.95], "Al11": [7.73, 1.95, 4.01], "Al12": [1.02, 6.56, 10.64], "Al13": [4.09, 8.03, -1.28], "Al14": [3.2, 5.83, 5.51], "Al15": [5.57, 4.39, 4.13], "Al16": [6.9, 6.48, 2.33], "Al17": [8.65, 10.23, 0.07], "Al18": [3.39, 0.26, 1.31], "Al19": [0.38, 6.06, 7.49], "Al20": [2.9, 1.43, 7.67], "Al21": [5.07, 5.32, 10.15], "La22": [3.29, 6.24, 1.86], "La23": [3.0, 9.24, 7.44], "La24": [2.47, 3.36, 10.62], "La25": [6.49, 8.39, 9.4], "La26": [5.67, 3.47, 7.23], "La27": [9.36, 8.52, 7.25], "La28": [5.06, 0.09, 10.19], "La29": [9.08, 5.77, 5.07], "La30": [-0.38, 6.76, 2.0], "La31": [3.41, 9.26, 3.7], "La32": [6.19, -0.03, 6.46], "La33": [8.96, 0.56, 8.91], "La34": [5.91, 2.95, 1.12], "La35": [8.55, 9.72, 3.63], "La36": [10.47, 3.39, 11.4], "La37": [0.28, 0.66, 5.88], "La38": [0.44, 10.24, 2.09], "La39": [1.14, 11.13, 10.22], "La40": [2.35, 2.95, 2.93], "La41": [5.87, 7.34, 5.69], "La42": [8.49, 5.42, 9.06], "O43": [10.05, 6.24, 7.57], "O44": [7.8, 10.11, 7.71], "O45": [4.28, 4.52, 11.52], "O46": [10.02, 9.05, 0.05], "O47": [1.57, 4.68, 1.62], "O48": [5.45, 8.87, -0.49], "O49": [0.56, 2.77, 4.67], "O50": [4.42, 1.54, 6.82], "O51": [6.34, 4.17, 9.41], "O52": [10.55, 2.68, 1.72], "O53": [10.29, 0.15, 2.89], "O54": [5.69, 7.78, 2.22], "O55": [6.78, 5.72, 3.92], "O56": [6.08, 1.93, 11.24], "O57": [4.24, 6.98, 9.54], "O58": [7.68, 0.33, 4.65], "O59": [6.68, 1.51, 8.58], "O60": [2.32, 4.55, 4.65], "O61": [10.34, 9.75, 5.46], "O62": [2.46, 0.36, 2.83], "O63": [4.8, 9.48, 5.58], "O64": [2.11, 10.65, 0.44], "O65": [2.74, 9.44, 9.84], "O66": [7.03, 6.85, 7.61], "O67": [8.15, 7.94, 5.11], "O68": [3.2, 1.43, 9.42], "O69": [1.76, 11.21, 7.68], "O70": [3.74, 1.91, 0.81], "O71": [6.9, 5.05, 1.28], "O72": [7.93, 1.84, 2.27], "O73": [5.0, 10.03, 8.38], "O74": [-0.17, 7.5, 11.46], "O75": [1.76, 8.05, 2.31], "O76": [3.71, 7.02, 6.89], "O77": [9.73, 0.44, 0.22], "O78": [6.35, 2.88, 4.53], "O79": [10.95, 4.28, 6.1], "O80": [9.6, 5.23, -0.3], "O81": [10.29, 5.15, 3.21], "O82": [9.19, 2.9, 4.52], "O83": [7.48, 9.91, 1.35], "O84": [4.47, 4.18, 2.79], "O85": [6.51, 6.32, 10.75], "O86": [10.36, 9.87, 9.31], "O87": [1.48, 6.78, 8.87], "O88": [7.29, 10.44, 10.52], "O89": [0.49, 1.96, 10.84], "O90": [10.61, 8.47, 3.05], "O91": [1.66, 9.57, 5.23], "O92": [8.7, 2.83, 9.94], "O93": [10.01, 1.5, 6.92], "O94": [2.48, 7.03, 11.57], "O95": [4.65, 10.42, 1.75], "O96": [8.7, 7.77, 9.56], "O97": [3.88, 4.6, 8.82], "O98": [0.07, 7.25, 6.17], "O99": [4.83, 4.97, 5.63], "O100": [0.63, 4.86, 10.64], "O101": [8.22, 4.0, 6.88], "O102": [8.39, 7.03, 1.53], "O103": [3.68, 6.97, 4.21], "O104": [1.99, 5.31, 6.94], "O105": [1.78, 2.51, 6.96], "Cu106": [4.55, 0.11, 4.65]}}, "gap_in_hse06_ev": 5.2, "gap_in_r2scan_ev": 4.15, "levels": [{"charges": "+3/+2", "above_valence_edge_in_hse06_ev": 1.26, "below_conduction_edge_in_hse06_ev": 3.94, "above_valence_edge_in_r2scan_ev": 0.41, "notes_on_hse06": ["Here a carrier lies mainly on the film's atoms beyond the defect's first neighbours at charge +3, in a trap that the film has anyway or that the defect made."]}, {"charges": "+2/+1", "above_valence_edge_in_hse06_ev": 0.78, "below_conduction_edge_in_hse06_ev": 4.42, "above_valence_edge_in_r2scan_ev": 0.0}, {"charges": "+1/0", "above_valence_edge_in_hse06_ev": 4.27, "below_conduction_edge_in_hse06_ev": 0.93, "above_valence_edge_in_r2scan_ev": 3.5}, {"charges": "0/−1", "above_valence_edge_in_hse06_ev": 3.74, "below_conduction_edge_in_hse06_ev": 1.47, "above_valence_edge_in_r2scan_ev": 2.99}, {"charges": "+3/+1", "above_valence_edge_in_hse06_ev": 1.02, "below_conduction_edge_in_hse06_ev": 4.18, "above_valence_edge_in_r2scan_ev": 0.21, "notes_on_hse06": ["Here a carrier lies mainly on the film's atoms beyond the defect's first neighbours at charge +3, in a trap that the film has anyway or that the defect made."]}, {"charges": "+1/−1", "above_valence_edge_in_hse06_ev": 4.0, "below_conduction_edge_in_hse06_ev": 1.2, "above_valence_edge_in_r2scan_ev": 3.25}], "vertical_levels": [{"from_charge": "+2", "to_charge": "+1", "above_valence_edge_in_hse06_ev": 2.84, "below_conduction_edge_in_hse06_ev": 2.36}, {"from_charge": "0", "to_charge": "+1", "above_valence_edge_in_hse06_ev": 2.11, "below_conduction_edge_in_hse06_ev": 3.09}, {"from_charge": "0", "to_charge": "−1", "above_valence_edge_in_hse06_ev": 4.81, "below_conduction_edge_in_hse06_ev": 0.39}, {"from_charge": "−1", "to_charge": "0", "above_valence_edge_in_hse06_ev": 2.27, "below_conduction_edge_in_hse06_ev": 2.94}], "u_by_charge_in_hse06_ev": {"+1": 3.49, "0": -0.53}, "states_in_hse06": [{"charge": "+3", "unpaired_electrons": 0, "carriers": "some trapped elsewhere in the film", "lowest_of_the_charges_tried_at_fermi_levels": "below 1.02 eV", "formation_energy_in_r2scan_ev": -1.42, "correction_included_in_hse06_ev": 1.19, "bonds_of_the_added_Cu": "O at 1.87, O at 1.88, La at 3.69 Å", "new_bonds_between_anions": ["O75–O103 at 1.46 Å"], "trapped_pairs": [{"what": "two holes, in a new bond", "mainly_on": [{"atom": "O75", "from_the_added_atom_angstrom": 5.4, "bonds": "O at 1.46, La at 2.40, La at 2.48, La at 3.18 Å"}, {"atom": "O103", "from_the_added_atom_angstrom": 5.5, "bonds": "O at 1.46, Al at 1.89, La at 2.47, La at 3.07 Å"}]}], "other_minima": [{"uncorrected_energy_over_this_in_hse06_ev": 0.51, "unpaired_electrons": 2}, {"uncorrected_energy_over_this_in_hse06_ev": 2.11, "unpaired_electrons": 0, "carriers": "on or beside the defect"}], "unpaired_electrons_tried_in_either_method": [0, 2], "starts": {"HSE06": 5, "r²SCAN": 18}, "largest_force_ev_per_angstrom": 0.04, "relaxed_positions_of_atoms_that_moved_over_0.15_angstrom": {"Al5": [0.27, 8.67, 5.15], "Al18": [3.54, 0.28, 1.43], "Al20": [2.77, 1.33, 7.65], "La22": [3.78, 5.88, 1.41], "La31": [3.58, 9.26, 3.71], "La37": [0.12, 0.71, 5.99], "La38": [0.21, 10.47, 2.07], "La39": [1.2, 11.1, 10.4], "O47": [1.85, 4.53, 1.34], "O50": [4.19, 1.33, 6.56], "O62": [2.94, 0.55, 3.13], "O63": [4.93, 9.4, 5.54], "O64": [2.08, 10.66, 0.81], "O65": [2.84, 9.55, 9.89], "O69": [1.62, 11.13, 7.75], "O70": [3.89, 1.78, 0.63], "O71": [6.74, 5.13, 1.25], "O75": [2.48, 7.25, 3.03], "O78": [6.32, 2.84, 4.7], "O84": [4.54, 4.01, 2.78], "O90": [10.93, 8.51, 2.88], "O91": [1.83, 9.46, 5.22], "O103": [3.48, 6.81, 4.0], "Cu106": [3.61, 0.97, 4.83]}}, {"charge": "+2", "unpaired_electrons": 1, "carriers": "on or beside the defect", "formation_energy_in_r2scan_ev": -1.0, "correction_included_in_hse06_ev": 0.74, "bonds_of_the_added_Cu": "O at 1.85, O at 1.89, O at 1.95 Å", "atoms_with_most_spin": [{"atom": "Cu106", "spin": 0.71}, {"atom": "O63", "spin": 0.14, "from_the_added_atom_angstrom": 1.9, "bonds": "Cu at 1.95, La at 2.47, La at 2.53, La at 2.66, La at 3.09 Å"}], "other_minima": [{"uncorrected_energy_over_this_in_hse06_ev": 0.11, "unpaired_electrons": 1}, {"uncorrected_energy_over_this_in_hse06_ev": 3.17, "unpaired_electrons": 1, "carriers": "some trapped elsewhere in the film"}], "unpaired_electrons_tried_in_either_method": [1], "starts": {"HSE06": 3, "r²SCAN": 14}, "largest_force_ev_per_angstrom": 0.029, "relaxed_positions_of_atoms_that_moved_over_0.15_angstrom": {"Al4": [5.86, 8.97, 1.21], "Al5": [-0.05, 8.74, 5.14], "Al7": [3.15, 6.22, 8.23], "Al8": [7.45, 5.8, 12.12], "Al10": [7.1, 2.66, 9.87], "Al16": [6.89, 6.25, 2.24], "Al18": [3.79, 0.12, 1.55], "Al20": [2.86, 1.35, 7.54], "La23": [3.03, 9.35, 7.64], "La24": [2.35, 3.39, 9.95], "La28": [5.14, 0.18, 10.34], "La31": [3.17, 9.03, 3.68], "La32": [6.4, -0.04, 6.73], "La33": [9.18, 0.56, 9.07], "La34": [5.8, 2.84, 0.95], "La35": [8.34, 9.75, 3.7], "La37": [-0.02, 0.65, 5.91], "La38": [0.14, 10.15, 2.31], "La39": [1.38, 11.15, 10.89], "La40": [2.26, 3.02, 3.04], "O44": [7.98, 10.16, 7.88], "O45": [4.16, 4.3, 11.24], "O50": [4.34, 1.44, 6.54], "O53": [10.12, 0.17, 3.03], "O54": [5.62, 7.43, 2.03], "O56": [6.34, 1.97, 11.24], "O60": [2.38, 4.44, 4.76], "O61": [10.19, 9.73, 5.48], "O62": [3.64, 0.97, 3.1], "O63": [4.47, 10.05, 5.52], "O64": [2.05, 10.82, 1.28], "O68": [3.23, 1.23, 9.25], "O69": [1.77, 11.21, 7.22], "O70": [4.31, 1.02, 0.16], "O71": [6.9, 4.83, 1.17], "O75": [1.61, 7.84, 2.34], "O76": [3.67, 7.18, 6.8], "O77": [9.72, 0.31, 0.38], "O83": [7.44, 9.75, 1.4], "O86": [10.59, 10.01, 9.65], "O90": [10.3, 8.34, 3.08], "O91": [1.22, 9.84, 4.61], "O95": [4.65, 9.96, 2.01], "O97": [4.02, 4.71, 8.58], "O102": [8.36, 6.83, 1.46], "O105": [1.87, 2.74, 7.34], "Cu106": [4.16, 0.63, 4.85]}}, {"charge": "+1", "unpaired_electrons": 0, "carriers": "on or beside the defect", "lowest_of_the_charges_tried_at_fermi_levels": "above 1.02 eV and below 4.00 eV", "formation_energy_in_r2scan_ev": -1.01, "correction_included_in_hse06_ev": 0.26, "bonds_of_the_added_Cu": "O at 1.87, O at 1.88, La at 3.61 Å", "unpaired_electrons_tried_in_either_method": [0, 2], "starts": {"HSE06": 2, "r²SCAN": 13}, "largest_force_ev_per_angstrom": 0.033, "relaxed_positions_of_atoms_that_moved_over_0.15_angstrom": {"Al18": [3.49, 0.35, 1.47], "La39": [1.17, 11.1, 10.37], "La40": [2.26, 3.1, 2.89], "O47": [1.48, 4.88, 1.68], "O50": [4.22, 1.36, 6.55], "O62": [2.86, 0.55, 3.16], "O64": [2.06, 10.82, 0.73], "Cu106": [3.58, 0.98, 4.83]}}, {"charge": "0", "unpaired_electrons": 1, "carriers": "on or beside the defect", "formation_energy_in_r2scan_ev": 2.5, "bonds_of_the_added_Cu": "O at 1.97, O at 2.35, La at 3.05 Å", "atoms_with_most_spin": [{"atom": "Cu106", "spin": 0.54}, {"atom": "La40", "spin": 0.1, "from_the_added_atom_angstrom": 3.0, "bonds": "O at 2.35, O at 2.36, O at 2.50, O at 2.52, O at 2.65, O at 2.73, Cu at 3.05, O at 3.13 Å"}], "unpaired_electrons_tried_in_either_method": [1], "starts": {"HSE06": 2, "r²SCAN": 19}, "largest_force_ev_per_angstrom": 0.009, "relaxed_positions_of_atoms_that_moved_over_0.15_angstrom": {"O47": [1.49, 4.81, 1.69], "Cu106": [4.33, 1.72, 4.82]}}, {"charge": "−1", "unpaired_electrons": 0, "carriers": "on or beside the defect", "lowest_of_the_charges_tried_at_fermi_levels": "above 4.00 eV", "formation_energy_in_r2scan_ev": 5.49, "correction_included_in_hse06_ev": -0.06, "bonds_of_the_added_Cu": "La at 3.12, La at 3.18, La at 3.29, La at 3.32 Å", "other_minima": [{"uncorrected_energy_over_this_in_hse06_ev": 0.07, "unpaired_electrons": 0}], "unpaired_electrons_tried_in_either_method": [0], "starts": {"HSE06": 2, "r²SCAN": 21}, "largest_force_ev_per_angstrom": 0.039, "relaxed_positions_of_atoms_that_moved_over_0.15_angstrom": {"La40": [2.48, 2.87, 2.97], "O47": [1.68, 4.53, 1.58], "O54": [5.63, 7.64, 2.08], "O58": [7.78, 0.39, 4.8], "O62": [2.26, 0.34, 2.7], "O78": [6.5, 3.04, 4.71], "O95": [4.5, 10.24, 1.64], "Cu106": [4.89, 1.05, 3.74]}}]}